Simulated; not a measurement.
{"material": "amorphous Si₃N₄", "defect": "Re in place of Si", "method": "These results are calculated by density functional theory, in the hybrid HSE06 unless a key names another functional. The film is modelled by 6 periodic cells, with no surface, which were chosen from 32 for a low energy, a wide gap and few dangling bonds. First learned NEP potentials quenched them from the melt at about 20 K/ps and a chosen density, with springs against gas molecules, and the learned PET-MAD-S 1.6 annealed those. r²SCAN then aged each by keeping whichever of over 100 local disturbances lowered it, and r²SCAN+rVV10 relaxed it to zero stress. Plain r²SCAN then relaxed its atoms once more. Each site is a random Si atom of a cell. The film only relaxes about the defect, and isn't melted or annealed with it, so an impurity that was there during growth may be bonded otherwise. Our plane-wave PAW DFT code relaxed each charge at fixed volume and spin, first in r²SCAN (500 eV) from distorted starts and from the neighbouring charges' structures, and then in HSE06 (450 eV) from the best of those, at Γ. Spin–orbit coupling and zero-point motion are left out. Charged cells have Kumagai and Oba's correction, and vertical levels that of Gake et al., both in our own code, with the film's dielectric constants from perturbation theory in r²SCAN, at Γ in one to three of its cells.", "known_error": "In our tests, mostly on vacancies, H and main-group guests in oxides and nitrides, a site's thermodynamic level in HSE06 moved by 0.05 eV in VASP at the same structures (root mean square), by 0.2 in a cell four times as large, and by 0.2 with 60% more starts, which moved a mean of six sites by 0.1. Most hardly moved, and a few by 1 eV or more. Those starts moved HSE06's vertical levels by 0.4 eV, and formation energies in both HSE06 and r²SCAN by 0.2, apart from two sites in Si₃N₄. Where we compared them, HSE06's gaps of such cells lay from about 1.5 eV under measured ones (SiO₂ and AlN) to about 1 over (Nb₂O₅), so whether a level near an edge is in a real film's gap isn't settled.", "check_against_measurements": "We found no measured level of an identified defect in an amorphous nitride. In HSE06, eleven vertical levels in amorphous oxides were 0.9 eV from measured absorption, photoemission and detrapping energies (root mean square), which misses our bar of 0.6, though an absorption also has the attraction that these leave out. The error in a change was 1.2 eV, against 2.1 for predicting none. HSE06's thermodynamic levels in two silicate glasses failed against redox potentials in melts: under 80% of pairs were in order, and changes were worse than predicting none. A melt compensates each charge and these cells don't, and the errors follow the defect's charge, by about 1 eV for each unit.", "definitions": "A level is the Fermi level at which two relaxed charges are equal in energy, whatever barrier lies between them. A vertical level keeps the atoms of its first charge, and has no attraction between electron and hole. Each method's edges are its own highest filled and lowest empty levels of the same cell with nothing added. They can be tail states, and they and the film's own traps can lie on the miscoordinated atoms that a fast quench leaves. U is the level at which a charge gains an electron less that at which it loses one. It is given only at sites where every carrier is on or beside the defect, and the spin on the Re changes in both steps with no bond between anions made or broken, so its mean needn't be the difference of the mean levels. A carrier counts as spread if under about half of it lies in a sphere of 15 atoms' volume. So small a cell can't hold a shallow, hydrogen-like state. A state with no unpaired electron is spin-restricted. Each method has its own state of each charge, which is the lowest that it found, except that one with a spread carrier has to be 0.7 eV lower to count, and one with a carrier trapped elsewhere 0.5 eV. Charges that weren't tried can be lower, as the film itself can trap further carriers. A bond is any contact within 0.45 Å of the covalent radii's sum that no third atom bridges at over 80°. Formation energies have the Fermi level at the method's own valence edge, and exchange atoms with hcp Re and Si. They leave out what the glass itself gained, where undoing the defect shows a gain. If the Re held all the change, its formal valence would be the charge plus 4. An atom's spin or share is that in its Voronoi cell.", "charges_tried": ["+3", "+2", "+1", "0", "−1"], "site": "1 of 6", "place_angstrom": [0.65, 9.73, 8.48], "bonds_of_the_Si_that_was_there_in_r2scan": "N at 1.72, N at 1.74, N at 1.75, N at 1.78 Å", "the_host_cells_atoms_by_number_of_bonds_in_r2scan": {"N": {"2": 2, "3": 59, "4": 3}, "Si": {"4": 47, "5": 1}}, "structure_before_relaxing_made_from_the_r2scan_host": {"lattice_angstrom": [[10.575, -0.064, 0.261], [-0.064, 10.598, 0.263], [0.263, 0.264, 11.013]], "positions_angstrom": {"N1": [5.86, 10.84, 11.1], "N2": [1.04, 10.21, 10.11], "N3": [1.37, 6.85, 0.72], "N4": [6.43, 2.37, 1.78], "N5": [6.8, 9.66, 8.43], "N6": [8.39, 6.2, 10.45], "N7": [9.11, 1.7, 3.11], "N8": [3.41, 5.21, 10.64], "N9": [2.42, 2.71, 6.55], "N10": [6.67, 8.37, 11.04], "N11": [2.14, 8.82, 8.37], "N12": [4.31, 4.57, 7.54], "N13": [10.57, 7.93, 3.21], "N14": [2.46, 6.14, 8.75], "N15": [5.8, 4.85, 0.33], "N16": [7.61, 4.13, 3.67], "N17": [10.26, 10.36, 1.89], "N18": [6.0, 1.8, 7.98], "N19": [4.03, 0.7, 6.29], "N20": [7.78, 2.88, 6.27], "N21": [1.61, 2.52, 3.01], "N22": [7.38, 2.46, 10.07], "N23": [0.66, 5.0, 5.82], "N24": [8.38, 9.47, 3.97], "N25": [6.26, 0.21, 5.34], "N26": [8.85, 6.24, 7.53], "N27": [10.48, 2.3, 5.57], "N28": [8.78, 1.52, 8.12], "N29": [8.35, 6.68, 4.36], "N30": [3.2, 0.76, 8.81], "N31": [2.04, 1.33, 0.42], "N32": [7.31, 10.53, 1.84], "N33": [10.16, 8.44, 5.83], "N34": [1.06, 0.19, 6.83], "N35": [1.49, 5.61, 3.24], "N36": [4.04, 6.52, 1.69], "N37": [0.43, 5.0, 10.42], "N38": [5.37, 7.15, 4.33], "N39": [10.44, 2.09, 10.45], "N40": [3.53, 3.65, 1.97], "N41": [6.86, 6.54, 2.11], "N42": [10.54, 3.8, 8.13], "N43": [7.3, 8.27, 6.18], "N44": [0.49, 6.99, 7.58], "N45": [6.46, 5.39, 5.93], "N46": [9.54, 5.72, 2.01], "N47": [3.12, 4.54, 4.73], "N48": [3.68, 8.89, 10.78], "N49": [2.29, 3.32, 9.22], "N50": [8.63, 10.54, 10.34], "N51": [7.07, 4.43, 8.45], "N52": [9.64, 9.11, 8.41], "N53": [4.94, 8.86, 2.1], "N54": [4.69, 2.59, 10.42], "N55": [8.99, 0.14, 5.95], "N56": [4.15, 0.78, 2.23], "N57": [5.3, 2.98, 5.49], "N58": [2.66, 7.0, 5.89], "N59": [3.76, 9.32, 4.57], "N60": [6.28, 6.78, 8.38], "N61": [2.3, 9.06, 2.24], "N62": [4.75, 8.52, 6.75], "N63": [8.3, 3.71, 0.99], "N64": [0.56, 10.64, 4.13], "Si65": [5.8, 1.62, 9.67], "Si66": [0.72, 9.53, 2.73], "Si67": [7.63, 9.87, 5.49], "Si68": [2.42, 4.09, 3.21], "Si69": [3.72, 9.75, 2.94], "Si70": [4.95, 8.96, 0.35], "Si71": [2.12, 7.3, 7.59], "Si72": [2.7, 9.78, 9.67], "Si73": [0.77, 0.85, 11.01], "Si74": [4.17, 4.9, 0.93], "Si75": [7.39, 2.81, 8.03], "Si76": [10.58, 10.13, 5.98], "Si77": [6.89, 6.89, 5.23], "Si78": [8.92, 1.62, 9.87], "Si79": [9.34, 8.07, 4.35], "Si80": [0.84, 3.38, 6.35], "Si81": [9.26, 5.02, 0.46], "Si82": [5.87, 5.29, 7.54], "Si83": [10.4, 5.42, 7.49], "Si84": [5.35, 7.23, 2.63], "Si85": [7.79, 5.95, 8.82], "Si86": [7.97, 2.89, 2.5], "Si87": [0.63, 3.56, 9.45], "Si88": [6.81, 3.87, 5.22], "Si89": [6.26, 8.34, 7.6], "Si90": [1.91, 5.74, 4.95], "Si91": [9.7, 7.76, 7.34], "Si92": [5.56, 1.5, 6.33], "Si93": [8.32, 10.19, 8.65], "Si94": [6.71, 3.36, 0.37], "Si95": [8.81, 0.06, 2.5], "Si96": [3.34, 4.7, 8.97], "Si97": [7.46, 9.94, 11.36], "Si98": [8.1, 5.7, 3.0], "Si99": [3.16, 2.06, 9.98], "Si100": [0.45, 6.52, 2.19], "Si101": [6.74, 6.39, 0.4], "Si102": [1.89, 6.0, 10.43], "Si103": [9.05, 1.78, 6.37], "Si104": [2.88, 2.01, 1.82], "Si105": [3.81, 3.69, 6.05], "Si106": [0.2, 1.76, 3.68], "Si107": [4.66, 10.0, 5.84], "Si108": [2.61, 1.06, 7.12], "Si109": [2.79, 7.73, 1.17], "Si110": [4.08, 7.78, 5.33], "Si111": [5.81, 0.81, 1.54], "Re112": [0.65, 9.73, 8.48]}}, "gap_in_hse06_ev": 4.44, "gap_in_r2scan_ev": 3.48, "levels": [{"charges": "+3/+2", "above_valence_edge_in_hse06_ev": -0.2, "below_conduction_edge_in_hse06_ev": 4.63, "above_valence_edge_in_r2scan_ev": -0.58, "notes_on_hse06": ["Here it lies below the valence edge, so charge +3 is at best metastable."]}, {"charges": "+2/+1", "above_valence_edge_in_hse06_ev": 0.84, "below_conduction_edge_in_hse06_ev": 3.59, "above_valence_edge_in_r2scan_ev": 0.33}, {"charges": "+1/0", "above_valence_edge_in_hse06_ev": 1.74, "below_conduction_edge_in_hse06_ev": 2.69, "above_valence_edge_in_r2scan_ev": 0.89}, {"charges": "0/−1", "above_valence_edge_in_hse06_ev": 2.43, "below_conduction_edge_in_hse06_ev": 2.01, "above_valence_edge_in_r2scan_ev": 1.43}], "vertical_levels": [{"from_charge": "+3", "to_charge": "+2", "above_valence_edge_in_hse06_ev": 0.53, "below_conduction_edge_in_hse06_ev": 3.91}, {"from_charge": "+2", "to_charge": "+3", "above_valence_edge_in_hse06_ev": -0.92, "below_conduction_edge_in_hse06_ev": 5.36, "notes_on_hse06": ["Here it lies within the valence band."]}, {"from_charge": "+2", "to_charge": "+1", "above_valence_edge_in_hse06_ev": 1.64, "below_conduction_edge_in_hse06_ev": 2.8}, {"from_charge": "+1", "to_charge": "+2", "above_valence_edge_in_hse06_ev": 0.11, "below_conduction_edge_in_hse06_ev": 4.33}, {"from_charge": "+1", "to_charge": "0", "above_valence_edge_in_hse06_ev": 2.88, "below_conduction_edge_in_hse06_ev": 1.55}, {"from_charge": "0", "to_charge": "+1", "above_valence_edge_in_hse06_ev": 1.0, "below_conduction_edge_in_hse06_ev": 3.44}, {"from_charge": "0", "to_charge": "−1", "above_valence_edge_in_hse06_ev": 3.41, "below_conduction_edge_in_hse06_ev": 1.03}, {"from_charge": "−1", "to_charge": "0", "above_valence_edge_in_hse06_ev": 0.33, "below_conduction_edge_in_hse06_ev": 4.11}], "u_by_charge_in_hse06_ev": {"+2": 1.04, "+1": 0.9, "0": 0.69}, "states_in_hse06": [{"charge": "+3", "unpaired_electrons": 0, "formation_energy_in_r2scan_ev": 3.82, "correction_included_in_hse06_ev": 2.42, "bonds_of_the_added_Re": "N at 1.84, N at 1.87, N at 1.89, N at 1.89, N at 2.02 Å", "other_minima": [{"uncorrected_energy_over_this_in_hse06_ev": 0.54, "unpaired_electrons": 2, "carriers": "some trapped elsewhere in the film"}], "unpaired_electrons_tried_in_either_method": [0, 2], "starts": {"HSE06": 2, "r²SCAN": 14}, "largest_force_ev_per_angstrom": 0.025, "relaxed_positions_of_atoms_that_moved_over_0.15_angstrom": {"N8": [3.39, 5.54, 10.35], "N11": [2.48, 8.77, 8.39], "N12": [4.25, 4.71, 7.5], "N14": [1.78, 5.96, 8.51], "N23": [0.8, 5.11, 6.03], "N26": [9.21, 6.23, 7.82], "N33": [10.13, 8.42, 5.67], "N40": [3.37, 3.73, 1.76], "N43": [7.53, 8.2, 6.3], "N44": [0.54, 7.84, 7.47], "N52": [9.4, 9.16, 8.22], "Si72": [2.85, 9.8, 9.69], "Si74": [4.09, 4.97, 0.76], "Si79": [9.28, 8.08, 4.2], "Si83": [10.74, 5.4, 7.83], "Si91": [9.41, 7.8, 7.09], "Si93": [8.17, 10.33, 8.64], "Si96": [3.17, 4.73, 8.84], "Si102": [1.73, 6.0, 10.41], "Re112": [0.59, 9.47, 8.41]}}, {"charge": "+2", "unpaired_electrons": 1, "carriers": "on or beside the defect", "lowest_of_the_charges_tried_at_fermi_levels": "below 0.84 eV", "formation_energy_in_r2scan_ev": 3.24, "correction_included_in_hse06_ev": 1.2, "bonds_of_the_added_Re": "N at 1.87, N at 1.90, N at 1.90, N at 1.95, N at 2.01 Å", "atoms_with_most_spin": [{"atom": "Re112", "spin": 0.68}], "unpaired_electrons_tried_in_either_method": [1, 3], "starts": {"HSE06": 1, "r²SCAN": 20}, "largest_force_ev_per_angstrom": 0.014, "relaxed_positions_of_atoms_that_moved_over_0.15_angstrom": {"N2": [1.12, 10.07, 10.11], "N8": [3.4, 5.52, 10.36], "N11": [2.57, 8.72, 8.43], "N14": [1.82, 5.94, 8.52], "N23": [0.82, 5.12, 6.02], "N26": [9.2, 6.24, 7.81], "N33": [10.12, 8.42, 5.66], "N34": [1.16, 0.08, 6.71], "N40": [3.37, 3.73, 1.76], "N43": [7.52, 8.21, 6.3], "N44": [0.58, 7.76, 7.43], "N52": [9.41, 9.16, 8.25], "N62": [4.88, 8.48, 6.69], "Si71": [2.22, 7.36, 7.48], "Si74": [4.1, 4.97, 0.76], "Si76": [10.58, 10.08, 5.82], "Si79": [9.28, 8.08, 4.2], "Si83": [10.76, 5.46, 7.83], "Si91": [9.45, 7.82, 7.12], "Si93": [8.19, 10.27, 8.68], "Si96": [3.18, 4.72, 8.84], "Re112": [0.69, 9.44, 8.31]}}, {"charge": "+1", "unpaired_electrons": 2, "carriers": "on or beside the defect", "lowest_of_the_charges_tried_at_fermi_levels": "above 0.84 eV and below 1.74 eV", "formation_energy_in_r2scan_ev": 3.57, "correction_included_in_hse06_ev": 0.39, "bonds_of_the_added_Re": "N at 1.94, N at 1.95, N at 1.95, N at 1.96, N at 2.10 Å", "atoms_with_most_spin": [{"atom": "Re112", "spin": 1.35}, {"atom": "N52", "spin": 0.18, "from_the_added_atom_angstrom": 2.0, "bonds": "Si at 1.67, Si at 1.70, Re at 1.96 Å"}, {"atom": "N11", "spin": 0.12, "from_the_added_atom_angstrom": 2.1, "bonds": "Si at 1.67, Si at 1.67, Re at 2.10 Å"}], "unpaired_electrons_tried_in_either_method": [0, 2], "starts": {"HSE06": 1, "r²SCAN": 12}, "largest_force_ev_per_angstrom": 0.008, "relaxed_positions_of_atoms_that_moved_over_0.15_angstrom": {"N2": [1.13, 10.04, 10.14], "N5": [6.61, 9.75, 8.45], "N8": [3.42, 5.5, 10.39], "N11": [2.65, 8.74, 8.35], "N14": [1.88, 5.93, 8.54], "N23": [0.82, 5.14, 6.04], "N26": [9.13, 6.21, 7.74], "N34": [1.15, 0.04, 6.74], "N40": [3.38, 3.72, 1.78], "N43": [7.5, 8.22, 6.29], "N44": [0.54, 7.61, 7.53], "N52": [9.3, 9.11, 8.24], "N62": [4.89, 8.48, 6.66], "Si71": [2.23, 7.37, 7.5], "Si74": [4.11, 4.96, 0.79], "Si83": [10.77, 5.58, 7.83], "Si91": [9.39, 7.82, 7.13], "Si93": [8.15, 10.24, 8.67], "Si96": [3.19, 4.71, 8.86], "Re112": [0.63, 9.35, 8.4]}}, {"charge": "0", "unpaired_electrons": 1, "carriers": "on or beside the defect", "lowest_of_the_charges_tried_at_fermi_levels": "above 1.74 eV and below 2.43 eV", "formation_energy_in_r2scan_ev": 4.45, "bonds_of_the_added_Re": "N at 1.70, N at 1.95, N at 2.01, N at 2.11, Si at 2.42, N at 2.54 Å", "atoms_with_most_spin": [{"atom": "Re112", "spin": 0.62}], "other_minima": [{"uncorrected_energy_over_this_in_hse06_ev": 0.25, "unpaired_electrons": 3}], "unpaired_electrons_tried_in_either_method": [1, 3], "starts": {"HSE06": 2, "r²SCAN": 16}, "largest_force_ev_per_angstrom": 0.01, "relaxed_positions_of_atoms_that_moved_over_0.15_angstrom": {"N2": [1.22, 10.14, 10.21], "N5": [6.67, 9.75, 8.42], "N8": [3.24, 5.69, 10.28], "N11": [2.61, 8.72, 8.42], "N12": [4.25, 4.73, 7.51], "N14": [1.72, 5.94, 8.3], "N15": [5.66, 4.88, 0.21], "N23": [0.76, 5.04, 5.95], "N26": [9.27, 6.27, 7.77], "N34": [1.2, 0.02, 6.76], "N40": [3.32, 3.78, 1.72], "N43": [7.5, 8.2, 6.29], "N44": [0.36, 7.5, 9.72], "N52": [9.34, 9.02, 8.26], "N60": [6.44, 6.79, 8.36], "N62": [4.88, 8.47, 6.66], "Si71": [2.01, 7.52, 7.44], "Si74": [3.98, 5.05, 0.68], "Si83": [10.74, 5.35, 7.76], "Si91": [9.18, 7.85, 7.06], "Si96": [3.07, 4.84, 8.79], "Si102": [1.51, 6.24, 10.31], "Re112": [0.54, 8.9, 8.78]}}, {"charge": "−1", "unpaired_electrons": 0, "carriers": "on or beside the defect", "lowest_of_the_charges_tried_at_fermi_levels": "above 2.43 eV", "formation_energy_in_r2scan_ev": 5.88, "correction_included_in_hse06_ev": -0.06, "bonds_of_the_added_Re": "N at 1.73, N at 1.90, N at 1.90, N at 2.35, N at 2.60, Si at 2.69 Å", "shortest_new_or_shortened_unbridged_contacts_between_the_films_cations": ["Si71–Si91 at 2.32 Å"], "unpaired_electrons_tried_in_either_method": [0, 2, 4], "starts": {"HSE06": 1, "r²SCAN": 29}, "largest_force_ev_per_angstrom": 0.03, "relaxed_positions_of_atoms_that_moved_over_0.15_angstrom": {"N2": [1.16, 10.04, 10.49], "N3": [1.28, 7.0, 0.72], "N5": [6.9, 9.66, 8.28], "N8": [3.24, 5.66, 10.3], "N11": [2.13, 8.42, 8.77], "N12": [4.25, 4.72, 7.51], "N14": [1.72, 5.86, 8.36], "N15": [5.66, 4.85, 0.22], "N23": [0.77, 5.0, 5.94], "N26": [9.4, 6.26, 7.9], "N32": [7.4, 10.4, 1.77], "N34": [1.31, 0.04, 6.64], "N40": [3.34, 3.76, 1.74], "N42": [10.6, 3.61, 8.15], "N44": [-1.14, 8.58, 11.16], "N50": [8.5, 10.57, 10.22], "N51": [7.19, 4.46, 8.34], "N52": [9.75, 8.93, 8.65], "N55": [9.04, 0.04, 6.23], "N60": [6.45, 6.78, 8.31], "Si71": [1.87, 7.41, 7.45], "Si74": [3.98, 5.03, 0.68], "Si76": [10.72, 10.09, 6.05], "Si83": [10.78, 5.26, 7.78], "Si91": [10.17, 7.75, 7.43], "Si93": [8.43, 10.19, 8.5], "Si96": [3.11, 4.77, 8.83], "Si97": [7.95, 9.54, 11.43], "Si102": [1.55, 6.27, 10.22], "Si111": [5.86, 0.7, 1.45], "Re112": [0.12, 8.53, 9.97]}}]}